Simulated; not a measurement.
{"film": "amorphous Al₂O₃", "gas": "H₂O", "method": "Plane-wave PAW DFT in VASP 6.6.1, at Γ, in fixed periodic cells with one neutral molecule or atom of the gas. The learned potential PET-MAD-S 1.6, with D3, proposed the sites and paths, and chose the optimiser's steps. Any structure here was then relaxed on r²SCAN+rVV10's own forces, with a cutoff of 400 eV and VASP's standard PAW datasets for most non-metals. Those settings also gave the vibrations, and leave multiple bonds such as N₂'s about 1% too long. Energies are single points at those structures, with more accurate datasets and a cutoff of 600 eV, in r²SCAN+rVV10, rev-vdW-DF2, PBE0-D3(BJ) and r²SCAN. The last lacks long-range dispersion, and any of them may prefer another site or path than the first's. Spin is assumed to be absent. Energies have no zero-point or thermal term, unless they say so.", "cells": "The film is modelled by 6 periodic cells, with no surface, which were chosen from 8 for a low energy and a wide gap. First the learned potential PET-MAD-S 1.6 quenched them from the melt at a median of about 60 K/ps, with springs to keep hot anions from pairing. r²SCAN, in an earlier build of our DFT code, then aged each by keeping whichever of over 100 local disturbances lowered it, and r²SCAN+rVV10 relaxed it to zero stress. This case tried 5 of them, with their atoms relaxed again in VASP.", "check_against_measurements": "This case has no verdict of its own. r²SCAN+rVV10's medians, with zero-point energy, were compared with measurements by marks that were set beforehand. For He, Ne, H₂, O₂, Ar and N₂ in plain, melt-quenched amorphous SiO₂ they're 0.07 eV from silica glass's heats of solution on average, and five bind too strongly. That passes the mark of 0.1 eV, but is 64% of their mean size, so it shows little more than that they're small. SiO₂ of ordinary density that was built by bond switching does the same.", "known_errors": "These are in r²SCAN+rVV10, with percentages of the values' mean size. A case's cells scatter by 0.12 eV (33%) on average, as a standard deviation, so a median of five is itself rough. In cells of 22 films, nearly all of light elements, eight k-points, relaxing at the final settings, or single points in a second code (our DFT code) each moved the value by at most 0.006 eV (under 2%) on average, as did eight copies of the cell with one molecule, in the learned potential. A harder search from another seed found a site more than 0.05 eV lower in 1 of 30 cells, by 0.38 eV (57% of that one).", "film_alone": {"atoms_in_a_cell": {"Al": 44, "O": 66}, "density_g_per_cm3": 3.18, "median_gap_at_Γ_eV": {"r²SCAN+rVV10": 4.31, "rev-vdW-DF2": 3.71, "PBE0-D3(BJ)": 6.23, "r²SCAN": 4.39}}, "definitions": "A cell's energy of solution is that of moving one molecule or atom from the vacuum to the lowest site found in that cell, and is negative where it binds. The gas has to stay whole, with no new covalent bond, though it may bind to a metal's ion, and H₂O, NH₃, HF and H₂ to any cation. The potential relaxed it from dozens of starts in each cell, and r²SCAN+rVV10 from the lowest few of those. A real film also has rare sites that cells so small lack, which could hold the first of a gas more tightly. The gas's vibrations are harmonic, with the film held. One whose force constant is negative or under 0.05 eV/Å² is listed as soft, and is raised to that wherever it's used. The film's strain energy is that of its atoms as they stand, with the gas taken away, minus the relaxed film's. Two of the film's atoms count as bonded up to 0.33 Å beyond their covalent radii's sum, but not a metal to a metal, Si or Ge, nor two cations that only share an edge. A bond is listed as broken or made only if their distance also changes by more than 0.5 Å.", "cells_with_a_value": 5, "doubts": ["Some of these results are doubtful; see the notes after them."], "free_gas_in_r²SCAN+rVV10": {"bonds_Å": [0.964, 0.965], "wavenumbers_per_cm": [1610, 3790, 3910]}, "median_energy_of_solution_eV": {"r²SCAN+rVV10": -0.87, "rev-vdW-DF2": -0.52, "PBE0-D3(BJ)": -0.87, "r²SCAN": -0.63}, "methods_with_dispersion_agree": {"on_the_sign": true, "spread_eV": 0.35, "as_a_percent_of_r²SCAN+rVV10's": 40}, "r²SCAN+rVV10's_median_with_the_gas's_zero-point_energy_eV": -0.74, "by_cell": {"cell 1": {"energy_above_the_free_gas_eV": {"r²SCAN+rVV10": -0.87, "rev-vdW-DF2": -0.52, "PBE0-D3(BJ)": -0.87, "r²SCAN": -0.63}, "r²SCAN+rVV10": {"zero-point_energy_above_the_free_gas's_eV": 0.12, "gas's_wavenumbers_per_cm": [290, 340, 460, 810, 980, 1040, 1600, 2710, 3070], "gas's_bonds_Å": [1.002, 1.022], "nearest_contacts_Å": "H···O 1.59, H···O 1.63, O···Al 1.94, H···O 2.43, H···O 2.48, O···O 2.49", "gas's_Bader_charge": -0.09, "from_its_centre_to_the_untouched_film's_nearest_atom_Å": 2.35, "film's_largest_move_Å": "Al 0.83", "film's_strain_energy_eV": 1.34, "part_of_that_which_stays_once_the_film_is_relaxed_without_the_gas_eV": 0.18, "film's_bonds_changed": {"broken": {"Al–O": 4}, "made": {"Al–O": 1}}, "gas's_atoms_from_its_centre_Å": "O 0.05 0.00 0.05; H -0.13 -0.70 -0.65; H -0.59 0.77 -0.17", "film's_atoms_within_4_Å_of_that_centre": "Al 1.98 0.02 0.17; O 0.41 -1.84 -1.69; O -1.86 1.64 -0.57; O 1.58 -0.33 1.98; O 1.96 0.61 -1.67; Al 0.30 -1.55 2.15; O 0.29 -2.68 0.78; O -2.50 -1.37 0.02; O 0.38 2.71 -1.27; Al 1.45 -0.74 -2.58; O 2.64 -1.62 -0.34; O -1.95 0.98 2.28; O -1.51 -1.76 2.20; Al -1.50 -2.82 0.54; O 2.88 1.52 0.42; Al -2.83 -0.55 1.65; Al 1.47 -2.98 -0.55; Al -2.70 1.85 0.91; Al -1.29 2.74 -1.76; Al -3.26 -0.85 -1.51; Al 2.15 2.38 -1.91; O -2.19 -1.60 -2.75; Al -0.84 -2.73 -2.61; O 0.45 -0.10 -3.86"}}, "cell 2": {"energy_above_the_free_gas_eV": {"r²SCAN+rVV10": -0.94, "rev-vdW-DF2": -0.65, "PBE0-D3(BJ)": -0.91, "r²SCAN": -0.69}, "r²SCAN+rVV10": {"zero-point_energy_above_the_free_gas's_eV": 0.12, "gas's_wavenumbers_per_cm": [250, 390, 590, 840, 880, 1090, 1630, 2740, 2870], "gas's_bonds_Å": [1.008, 1.014], "nearest_contacts_Å": "H···O 1.42, H···O 1.50, O···Al 1.82, H···Al 2.43, H···Al 2.45, H···O 2.46", "gas's_Bader_charge": -0.1, "from_its_centre_to_the_untouched_film's_nearest_atom_Å": 2.0, "film's_largest_move_Å": "O 0.22", "film's_strain_energy_eV": 0.8, "film's_bonds_changed": "none", "gas's_atoms_from_its_centre_Å": "O -0.02 0.01 0.06; H -0.56 0.08 -0.80; H 0.93 -0.28 -0.10", "film's_atoms_within_4_Å_of_that_centre": "Al -0.99 -0.37 1.55; O 2.29 -0.37 -0.48; O -1.51 0.68 -1.81; O -0.46 -2.15 1.30; O -2.50 -0.03 0.72; O -0.59 1.42 2.13; O 1.00 2.19 -1.66; Al -2.57 1.43 -0.40; Al 2.25 0.99 -1.68; O -0.77 -2.67 -1.67; Al 1.06 1.44 2.78; O 2.52 1.40 1.69; Al -0.07 -3.35 -0.19; Al -0.69 2.36 -2.32; O 0.98 -0.37 3.30; O -1.76 3.00 -1.00; O 1.64 -3.19 -0.81; Al 3.63 0.48 0.54; Al 3.07 -2.04 -0.55; O -1.70 -0.72 3.29; Al -1.78 0.03 -3.46; Al -1.81 2.71 2.20"}}, "cell 3": {"energy_above_the_free_gas_eV": {"r²SCAN+rVV10": -1.22, "rev-vdW-DF2": -0.97, "PBE0-D3(BJ)": -1.18, "r²SCAN": -0.96}, "r²SCAN+rVV10": {"zero-point_energy_above_the_free_gas's_eV": 0.13, "gas's_wavenumbers_per_cm": [280, 290, 490, 650, 860, 920, 1660, 2880, 3410], "gas's_bonds_Å": [0.983, 1.011], "nearest_contacts_Å": "H···O 1.64, H···O 1.78, O···Al 1.88, H···O 2.50, H···O 2.52, H···O 2.59", "gas's_Bader_charge": -0.07, "from_its_centre_to_the_untouched_film's_nearest_atom_Å": 1.59, "film's_largest_move_Å": "O 1.40", "film's_strain_energy_eV": 0.89, "part_of_that_which_stays_once_the_film_is_relaxed_without_the_gas_eV": 0.13, "film's_bonds_changed": {"broken": {"Al–O": 6}, "made": {"Al–O": 6}}, "gas's_atoms_from_its_centre_Å": "O -0.05 0.04 0.01; H 0.00 -0.92 0.31; H 0.75 0.21 -0.54", "film's_atoms_within_4_Å_of_that_centre": "Al -1.13 1.48 0.57; O 0.26 -2.49 0.71; O -1.57 -1.08 -1.84; O 2.50 0.25 -0.87; O -0.69 1.10 2.36; O -1.83 1.64 -1.15; O 0.19 2.72 0.27; O 1.80 -0.73 2.06; O 1.09 -2.05 -1.81; Al 2.95 -0.33 0.83; O -1.93 -1.39 1.97; Al -1.83 0.54 -2.47; O -2.79 0.93 1.10; O 1.07 1.64 -2.56; Al 0.76 0.37 3.12; Al 2.51 -1.08 -2.10; Al 1.63 2.82 1.20; Al -0.40 -2.10 -2.74; Al 1.01 -2.31 2.44; Al -2.23 0.24 2.70; Al -2.83 -1.90 -0.92; O 1.85 1.70 2.51; Al 2.62 1.99 -1.59; Al -1.35 -3.05 1.52; Al 0.63 -3.55 -0.72; O 0.14 -1.25 3.72; O 3.45 -1.87 0.23; O -2.16 -3.28 -0.18; O 3.00 2.54 0.14"}}, "cell 4": {"energy_above_the_free_gas_eV": {"r²SCAN+rVV10": -0.73, "rev-vdW-DF2": -0.49, "PBE0-D3(BJ)": -0.67, "r²SCAN": -0.48}, "r²SCAN+rVV10": {"zero-point_energy_above_the_free_gas's_eV": 0.12, "gas's_wavenumbers_per_cm": [280, 330, 470, 680, 860, 1210, 1490, 2170, 3730], "gas's_bonds_Å": [0.97, 1.054], "nearest_contacts_Å": "H···O 1.37, O···Al 1.91, H···O 2.00, H···Al 2.25, H···O 2.35, H···O 2.51", "gas's_Bader_charge": -0.08, "from_its_centre_to_the_untouched_film's_nearest_atom_Å": 2.1, "film's_largest_move_Å": "O 0.29", "film's_strain_energy_eV": 0.75, "film's_bonds_changed": "none", "gas's_atoms_from_its_centre_Å": "O -0.03 0.06 0.00; H 0.78 -0.09 -0.51; H -0.31 -0.83 0.50", "film's_atoms_within_4_Å_of_that_centre": "Al -1.37 0.32 -1.34; O -0.99 -1.69 1.31; O 0.24 0.43 -2.37; O -2.08 1.77 -0.52; Al -1.25 -0.28 2.47; O -2.25 -1.29 -1.01; O 0.84 -2.17 -1.61; O -0.97 1.47 2.24; O 1.63 2.16 1.48; O -2.85 0.08 1.55; O 0.30 -1.00 3.14; Al -2.49 1.87 1.28; Al -2.39 -2.43 0.43; Al 2.11 -2.71 -0.51; O 1.63 -2.84 1.20; Al 0.50 2.10 -2.74; Al 0.26 -2.61 2.32; Al 0.63 -1.15 -3.30; Al 0.44 2.25 2.81; Al -0.66 -3.08 -1.89; Al 1.58 3.33 0.21; O 3.36 -1.44 -0.55; O -2.25 0.36 -2.94; O 1.22 3.24 -1.57; O -1.34 -3.72 -0.38; O 3.12 -0.52 2.45"}}, "cell 5": {"energy_above_the_free_gas_eV": {"r²SCAN+rVV10": -0.08, "rev-vdW-DF2": 0.15, "PBE0-D3(BJ)": -0.07, "r²SCAN": 0.16}, "r²SCAN+rVV10": {"zero-point_energy_above_the_free_gas's_eV": 0.1, "gas's_wavenumbers_per_cm": [350, 450, 670, 1020, 1110, 1300, 1620, 1970, 2410], "gas's_bonds_Å": [1.039, 1.063], "nearest_contacts_Å": "H···O 1.36, H···O 1.36, O···Al 1.82, O···Al 2.12, H···Al 2.32, H···Al 2.34", "gas's_Bader_charge": -0.15, "from_its_centre_to_the_untouched_film's_nearest_atom_Å": 1.75, "film's_largest_move_Å": "Al 1.19", "film's_strain_energy_eV": 1.82, "part_of_that_which_stays_once_the_film_is_relaxed_without_the_gas_eV": 0.17, "film's_bonds_changed": {"broken": {"Al–O": 2}, "made": {"Al–O": 2}}, "gas's_atoms_from_its_centre_Å": "O -0.05 0.01 0.05; H -0.17 -0.64 -0.75; H 0.90 0.46 -0.10", "film's_atoms_within_4_Å_of_that_centre": "Al -0.95 1.18 1.11; Al 0.05 -0.97 1.93; O -0.10 -1.26 -1.96; O 2.19 0.89 -0.21; O 0.46 0.91 2.23; O 1.61 -1.54 1.08; O -1.75 -0.31 1.76; O -1.01 2.37 -0.22; Al 2.89 -0.65 0.34; O -0.47 -2.64 1.42; Al 1.41 -0.83 -2.68; Al -1.67 -0.83 -2.53; O -2.56 0.51 -1.82; O 2.75 -1.16 -1.59; Al 1.07 -3.19 0.84; O 1.28 0.88 -3.29; O -1.83 2.45 2.05; Al 2.72 2.48 -0.28; Al -0.85 3.14 -1.77; Al -3.34 -1.07 1.46"}}}, "notes_on_the_results": {"doubts": ["The gas broke up or bonded to the film in 294 of the learned potential's 860 relaxations to a site. Those runs are left out. Many starts force it into tight places, so that share isn't a likelihood. Such a reaction could hold it more tightly, or carry it through in another form."]}, "run_times": ["r²SCAN+rVV10 relaxation and vibrations of the free gas, in VASP (3 atoms): 507 s on 16 vCPUs (Intel Xeon).", "single points in r²SCAN+rVV10, then rev-vdW-DF2, then r²SCAN, then PBE0-D3(BJ), in VASP, 12 runs (3 to 113 atoms): 158 to 1,920 s each on 16 vCPUs (AMD EPYC, Intel Xeon).", "r²SCAN+rVV10 relaxation of the film alone, in VASP, 9 runs (110 atoms): 95 to 400 s each on 16 vCPUs (AMD EPYC, Intel Xeon).", "the search for sites and paths with the learned potential PET-MAD-S 1.6, 5 runs (113 atoms): 1,792 to 12,484 s each on 16 vCPUs (AMD EPYC).", "r²SCAN+rVV10 relaxation of the gas at a site, in VASP, 10 runs (113 atoms): 136 to 213 s each on 16 vCPUs (AMD EPYC, Intel Xeon).", "single points in r²SCAN+rVV10, in VASP, 6 runs (110 atoms): 159 to 352 s each on 16 vCPUs (AMD EPYC, Intel Xeon).", "r²SCAN+rVV10 vibrations of the gas in the held film, in VASP, 6 runs (113 atoms): 671 to 1,031 s each on 16 vCPUs (AMD EPYC, Intel Xeon).", "r²SCAN+rVV10 search for the saddle at a top, in VASP, 10 runs (113 atoms): 262 to 842 s each on 16 vCPUs (AMD EPYC, Intel Xeon).", "r²SCAN+rVV10 relaxations from both sides of the highest top, in VASP (113 atoms): 626 s on 16 vCPUs (Intel Xeon)."]}